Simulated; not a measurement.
{"formula": "Tm5Ir2", "space_group": "C2/c", "property": "plasma frequency and Fermi velocity", "method": {"name": "r²SCAN", "program": "Our DFT code and BoltzTraP2 26.3.1", "known_error": "In our tests on 28 metals, its plasma frequencies missed the measured ones by 13% in the median and were mostly too high, most of all in the magnets Fe and FeSn, at 1.7 and 2.6 times the measured."}, "notes": ["BoltzTraP2 interpolated the bands from 3775 irreducible k-points. The sums over the Fermi surface are at 300 K, without spin–orbit coupling. The plasma frequency is Drude's, unscreened. All electrons are taken to have one mean free path λ, which isn't calculated. Correlations that make electrons heavier are left out.", "The remaining notes are on the crystal's structure and ground state.", "Tm is calculated as trivalent, with its 4f electrons held in the core, so their moment and levels are left out. Its PAW file is pslibrary's, regenerated with an added f projector that was set by agreement with VASP.", "The ground state's values with spin–orbit coupling are our DFT code's without it, plus the changes that VASP finds in r²SCAN, since our DFT code can't add it with our PAW files that hold 4f electrons in the core."], "values": {"plasma_frequency_eV": 1.91, "rms_fermi_velocity_1e5_m_per_s": 2.07, "resistivity_times_mean_free_path_1e-16_ohm_m2": 30.9, "lowest_plasma_frequency_eV": 1.61, "highest_plasma_frequency_eV": 2.21, "resistivity_times_mean_free_path_along_best_axis_1e-16_ohm_m2": 24.7, "resistivity_times_mean_free_path_along_worst_axis_1e-16_ohm_m2": 40.9}, "structure": {"cell": {"a": 15.308, "b": 6.412, "c": 7.083, "beta": 96.87}, "sites": [["Tm", "4e", 0, 0.0698, 0.25], ["Tm", "8f", 0.0913, 0.3793, 0.918], ["Tm", "8f", 0.2205, 0.0648, 0.3191], ["Ir", "8f", 0.109, 0.2191, 0.572]], "relaxed_in": "r²SCAN", "starting_structure": "a calculated one from the Materials Project"}, "ground_state": {"method": "r²SCAN", "program": "our DFT code", "energy_above_hull_meV_per_atom": 0, "magnetic_order_without_4f_moments": "none"}, "notes_on_the_results": {"notes": ["The plasma frequency is 2.21 eV at 12° from the normal to the ab plane, 1.85 along b and 1.61 at 12° from a, with a root mean square of 1.91. On their own k-mesh, these sums have 0.80 states per eV and atom at the Fermi level.", "The resistivity times λ is 24.7 × 10⁻¹⁶ Ω m² at 17° from the normal to the ab plane, 31.1 along b and 40.9 at 17° from a, with a harmonic mean of 30.9."]}, "run_times": {"this_property": ["Our DFT code, r²SCAN single point with band energies, 13 runs (14 atoms, 144 k-points): from 18 s (bands at 69 k-points) to 1.9 min (bands at 944 k-points) on 16 vCPUs (AMD EPYC), summing to 12 min.", "BoltzTraP2, band interpolation and Boltzmann transport, 4 runs (14 atoms, 10 bands): from 3 s (69 irreducible k-points) to 8 s (1,357 irreducible k-points) on 4 vCPUs (Intel Xeon), summing to 17 s.", "BoltzTraP2, band interpolation and Boltzmann transport (14 atoms, 10 bands, 3,775 irreducible k-points): 34 s on 32 vCPUs (Intel Xeon).", "Together these used 3.6 vCPU-hours."]}}